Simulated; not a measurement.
{"formula": "LaCoAsN", "space_group": "P4/nmm", "property": "optical response and colour of a metal", "method": {"name": "r²SCAN", "program": "dft", "known_error": "In our tests on 21 metals, its reflectance near 633 nm missed the measured one by 4 percentage points in the median, but by 19 to 28 in copper, TiN and AuAl₂, and in an earlier test by 38 in VN."}, "notes": ["The spectrum is that of independent particles, without local fields or spin–orbit coupling. The free electrons' damping isn't calculated, but taken as 0.1 eV. The transitions between bands are smeared by 0.1 eV, and their lifetimes, which would smooth peaks and dips, are left out.", "A reflectance is a flat surface's at normal incidence, and the colour is that of its mirror reflection in daylight. They and ε are means over polarisations. The film is free-standing and has that mean ε, and the sunlight is AM1.5G. The sphere is far smaller than the wavelength, and a value for a range is a mean over photon energy.", "These are the figures of the magnetic order that is given, and can change much with that order. The plasma energy and colour can be far off if the moments are false. r²SCAN misplaces the f levels of La, so the transitions from or to them are unreliable.", "The lowest plasmon is taken as the first energy at which ε₁ rises through zero with an ε₂ under 2, or under 5 if that zero is sharp. The strongest peak of energy loss can lie far higher. Over 8 eV ε₁ often grazes zero, so the plasmon can be many eV wide, and another zero could have counted. Its energy hasn't been tested against measurement.", "The remaining notes are on the crystal's structure and ground state.", "r²SCAN can give a metal moments that are too large, or that the real one lacks, and can choose the wrong order."], "caution": "The crystal's structure or ground state is in some doubt; see the notes after the results.", "structure": {"origin_choice": 2, "cell": {"a": 3.882, "c": 8.372}, "sites": [["La", "2c", 0.25, 0.25, 0.3384], ["Co", "2a", 0.75, 0.25, 0], ["As", "2c", 0.25, 0.25, 0.8564], ["N", "2c", 0.25, 0.25, 0.6277]], "relaxed_in": "r²SCAN", "starting_structure": "a guess, made by putting other elements into another crystal's structure, and relaxing or resizing it with learned potentials"}, "values": {"unscreened_plasma_energy_of_free_electrons_eV": 3.18, "least_unscreened_plasma_energy_over_polarisations_eV": 2.51, "polarisation_of_plasmon_and_onset": "across c", "lowest_plasmon_eV": 14.09, "interband_onset_eV": null, "reflectance_percent": {"450 nm": 36, "550 nm": 35, "633 nm": 31, "650 nm": 30}, "permittivity_at_633_nm": {"ε1": 10, "ε2": 5.3}, "interband_ε2": {"0.5 eV": 5.5, "0.75 eV": 3.7, "1 eV": 4.1, "1.25 eV": 4.1, "1.5 eV": 5.7, "2 eV": 5.4, "3 eV": 10, "5 eV": 7.4}, "colour_CIELAB": {"L*": 65, "a*": -3, "b*": -3, "C*": 4}, "sunlight_absorbed_by_an_opaque_piece_percent": 65, "daylight_through_a_10_nm_film_percent": 44, "width_of_hyperbolic_range_eV": 0.0, "absorption_of_a_small_sphere_in_water_um2_per_um3": {"400 to 700 nm": 9.6, "700 to 1350 nm": 7.5}, "mean_interband_ε2_from_800_to_2500_nm": 4.3}, "ground_state": {"method": "r²SCAN", "program": "dft", "energy_above_hull_meV_per_atom": 0, "magnetic_order": "ferromagnetic", "kind_of_order_is_decided_in_this_method": false}, "notes_on_the_results": {"notes": ["The free electrons' plasma energy is 3.18 eV (3.5 across c and 2.5 along c). The plasmon is given for light polarised across c, where the crystal conducts best. That polarisation's ε₁ first rises through zero at 1.06 eV, but with an ε₂ of 4.5 that is too damped to count as a plasmon. With such a loss a zero counts only if its width is under a fifth of its energy, and this one's width is 0.38 eV. The lowest zero that is sharp, or has little loss, is the plasmon at 14.09 eV.", "Up to 8 eV, the mean ε₂ of the transitions between bands has local peaks of 11 at 3.0 eV and 9.2 at 5.5 eV. For light polarised across c, the ε₂ of the transitions between bands is already over 1 at 0.3 eV, the lowest energy that is looked at, so no onset is given. A clear window, in which it stays under 1 just above the plasmon, is looked for only where the plasmon lies under 5 eV.", "At 633 nm, depending on the polarisation, it reflects 30% across c and 34% along c, a contrast of 4 points.", "Between 0.5 and 5 eV, a small sphere of it in water absorbs with its most prominent peak at 1.00 eV, where its cross-section for each volume is 13 μm² per μm³ and ε is −1.6 + 5.3i for the polarisation that absorbs most. By 5 eV that cross-section has risen further, to 34. The sphere's plasmon needs ε₁ near −3.5 and a small ε₂.", "From 0.76 eV to 1.06 eV, ε₁ is negative for one polarisation and positive for another, and that is the widest of several such stretches. But to count as hyperbolic it has to be larger in size than ε₂ in both, and no such range is 0.05 eV wide. Within that stretch it comes nearest at 0.83 eV, where ε is −4.3 + 7.4i across c and 2.8 + 4.8i along c.", "The remaining notes are on the crystal's structure and ground state.", "The magnetic order is undecided, since the lowest states are too close to rank with confidence."]}, "run_times": {"this_property": ["r²SCAN single point with independent-particle optics (8 atoms, 800 k-points, 73 empty bands, k·p interpolation between the k-points, spin-polarised): 42 min on 4 vCPUs (AMD EPYC)."]}}